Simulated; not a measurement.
{"property": "capture of carriers at a defect's level", "host": "zircon, ZrSiO₄", "formula": "ZrSiO4", "space_group": "I4_1/amd", "defect": "a vacancy of O", "symbol": "v_O", "level": "(+1/0)", "series": ["Capture at the levels of v_O in zircon, ZrSiO₄", "Capture at the (+1/0) level of v_O in zircon, ZrSiO₄, alone and with a neighbouring defect", "Capture at the (+1/0) level of defects on a site of O in zircon, ZrSiO₄", "Capture at the (+1/0) level of a vacancy on an anion's site, in several hosts"], "method": "Every value is calculated by DFT, and not measured, in our plane-wave PAW DFT code. Each is under its method's name: the screened hybrid HSE06; DD-r²SCAN, which is r²SCAN with a share of 1/ε∞ = 0.257 of unscreened exact exchange; the middle-range hybrid HISS; or plain r²SCAN, whose gap is too narrow. The cell has 180 sites, on r²SCAN's lattice, with one mean-value k-point and smooth cutoffs centred on 510 eV (HSE06 and HISS) and 540 eV (DD-r²SCAN and r²SCAN). Each charge's start came from a search of many sites, shapes and spins in r²SCAN and HSE06, on an earlier build. HSE06 relaxed those starts. To find two states that a downhill path joins, one charge's structure is then given the other charge and relaxed. Each method relaxed both states at those spins, and followed each along the line through the minima, with closed shells kept unpolarised. Lower electronic states were searched for at both minima's structures, and not at the other points. The points take a looser SCF tolerance than the default, which moved a test's energy by under 0.2 meV. Where the carrier leaves its orbital on the defect, the difference of the two curves is extended as a straight line. Levels have Kumagai and Oba's correction (Phys. Rev. B 89, 195205), and count from that method's own band edges. The ions beyond the cell are added, as a second vibration that a point charge displaces, to the relaxation energies, Huang–Rhys factors, light, barriers and cross-sections. Cross-sections follow Alkauskas, Yan and Van de Walle (Phys. Rev. B 90, 075202), on each method's anharmonic curves. All take HSE06's electron–phonon coupling with the bands within 26 meV of the edge, uncorrected for the cell's charge, and a point charge's Sommerfeld factor at HSE06's harmonic mean mass. That analysis is by our own code. There is no spin–orbit coupling, dispersion term, vibrational entropy or narrowing of the gap by vibrations.", "lab_check": {"result": "This kind missed most of the marks that were set before it was compared with measurements. Only its levels passed. The figures are HSE06's, mostly for Si, Ge and GaN, and no gate oxide or silicon nitride was checked.", "levels": "Passed in HSE06 and DD-r²SCAN, and missed in the other two. 55 of 57 were found, and missed by 0.13 eV on average (10% of the gap), and by up to 0.67. DD-r²SCAN's missed by 0.13, HISS's by 0.18 and r²SCAN's by 0.28. Differences within a host missed by 0.14 eV, which is 90% of their mean size, though those over 0.2 eV had the right sign in 93% of pairs. The only three in oxides (Ga₂O₃ and ZnO) were all about 0.4 eV too shallow (34 to 71% of their depth). HSE06's gaps of GaN and AlN are 8% too narrow, and the other hybrids' 5 to 16% too wide. Oxides' gaps may be further off.", "relaxation_energies": "Missed. 20 were too large by 0.17 eV on average (53% of the measured mean), as an offset and not a factor, and the other hybrids' were larger still. In GaN about 0.07 eV of that comes from how the measured ones are defined. Changes within a host were good to 28%, and those over 0.1 eV had the right sign in 96% of pairs. Ten phonon energies were 37% too low, largely as they leave out the ions beyond the cell.", "light": "Missed. All 16 energies were too low, by 0.45 eV on average (17%; DD-r²SCAN's missed by 12% and HISS's by 11%) and by up to 1.3 in ZnO, though changes over 0.2 eV within a host all had the right sign. Ten widths in GaN were within 11% on average, but their order was unreliable.", "cross_sections": "Missed badly. 30 of 44 got a value. The 16 that release under three times their relaxation energy were off by a median factor of 10, and by up to 10⁵. The other 14 were off by a median factor of about 6,000, and by up to 10¹⁰ or more, nearly all too low, as were all 7 at attractive centres.", "barriers": "Missed. The cross-sections' own had a value for only 11, which missed by 0.02 eV on average, or as much as their size. Of the 16 classical barriers on the curves, 8 were under 0.1 eV, and the rest were 0.12 to 2.3 eV. So a high barrier or a small cross-section here doesn't show that the real capture is slow."}, "known_error": "A random sample, of 69 levels of 25 defects, was repeated in HSE06 in a cell about twice as large, at one k-point. In gaps over 2 eV the levels moved by 0.3% of the gap on average, the relaxation energies by 1.5% of their mean and the barriers by 5% of theirs. In narrower gaps those were 1.3%, 7% and 27%, the last mostly in a few cases. Cross-sections typically moved under twofold, but at worst by over 10⁵ (in Ge). By the later, fuller set of those repeats, about one in nine distances between the minima, and one in seven Huang–Rhys factors, moved by 10% or more. Searching 26 crossings in all coordinates changed their barriers by about 20% of their mean, and lowered 5 by over 0.1 eV. In a small cell, VASP's HSE06 repeated 172 sums of the two relaxation energies to 0.3% of their mean in the wider gaps, and to 0.5% in the narrower. In one more it ended in another electronic state, and was 55% higher. A barrier that rests on an extended curve is rough. Searching 61 defects again, with three times the random moves, found a lower state at 7 of their 183 stable charges (4%).", "definitions": "Q is the mass-weighted distance along the straight line from the higher charge's minimum (x = 0) to the lower's (x = 1). A charge's relaxation energy is its energy at the other's structure above its own minimum. Its phonon energy is from the cell's curvature along Q about that minimum, and its Huang–Rhys factor counts the phonons in its relaxation. A barrier on the curves is the least classical energy at which the two states meet, with the carrier at its band's edge. Tunnelling or a crossing off the line can make a real activation energy far lower, and a repulsive centre's field adds to it. Marcus's is (released − λ)²/4λ, for the mean relaxation energy λ, where the two are within twofold. A capture is inverted if it releases more than the final charge's relaxation energy. Light's energies are vertical ones, between the level and that band's edge. They're given where they lie in the gap and both charges keep the carrier on the defect, and don't show that it glows. A width is at half height, for a Gaussian. It takes one vibration along the line for all those in the cell, and so is narrower than they would give wherever soft and stiff ones both take part. A cross-section is for direct capture by many phonons alone, into one final structure, and is the coefficient over √(3kT/m), with the density-of-states mass. It leaves out capture through excited or hydrogen-like states, other vibrations, Auger capture and light, so a real one can be far larger. The carrier is taken to be in its band, though many oxides trap holes by themselves. A host's atom between the sites, with an empty site beside it, has sometimes just swung aside by about 1 Å, with its bonds whole. A small v is a vacancy.", "band_gap_eV": {"HSE06": 6.46, "DD-r²SCAN": 7.68, "HISS": 7.42, "r²SCAN": 5.24}, "level_above_valence_band_eV": {"HSE06": 3.04, "DD-r²SCAN": 3.84, "HISS": 3.78, "r²SCAN": 2.24}, "distance_between_the_minima_u½Å": {"HSE06": 2.55, "DD-r²SCAN": 2.56, "HISS": 2.59, "r²SCAN": 2.47}, "longest_move_of_an_atom_Å": {"HSE06": 0.25, "DD-r²SCAN": 0.25, "HISS": 0.25, "r²SCAN": 0.24}, "part_of_each_relaxation_energy_from_ions_beyond_the_cell_eV": 0.29, "states": [{"charge": 1, "net_spin_μB": 1, "structure_in_HSE06": "A 3-fold site of O is empty.", "relaxation_energy_eV": {"HSE06": 1.39, "DD-r²SCAN": 1.44, "HISS": 1.5, "r²SCAN": 1.3}, "phonon_energy_meV": {"HSE06": 37, "DD-r²SCAN": 37, "HISS": 38, "r²SCAN": 36}, "Huang_Rhys_factor": {"HSE06": 33.0, "DD-r²SCAN": 34.0, "HISS": 35.0, "r²SCAN": 31.0}}, {"charge": 0, "net_spin_μB": 0, "structure_in_HSE06": "A 3-fold site of O is empty.", "relaxation_energy_eV": {"HSE06": 1.37, "DD-r²SCAN": 1.41, "HISS": 1.46, "r²SCAN": 1.29}, "phonon_energy_meV": {"HSE06": 39, "DD-r²SCAN": 39, "HISS": 40, "r²SCAN": 39}, "Huang_Rhys_factor": {"HSE06": 31.0, "DD-r²SCAN": 31.0, "HISS": 32.0, "r²SCAN": 29.0}}], "electron_capture": {"reaction": "v_O(+1) + e⁻ → v_O(0)", "centre": "attractive", "energy_released_eV": {"HSE06": 3.42, "DD-r²SCAN": 3.84, "HISS": 3.63, "r²SCAN": 3.0}, "Marcus's_barrier_eV": {"HSE06": 0.75, "DD-r²SCAN": 1.02, "HISS": 0.79, "r²SCAN": 0.56}, "emitted_light_eV": {"HSE06": 2.04, "DD-r²SCAN": 2.43, "HISS": 2.18, "r²SCAN": 1.71}, "its_width_at_0_K_eV": {"HSE06": 0.6, "DD-r²SCAN": 0.61, "HISS": 0.62, "r²SCAN": 0.58}, "absorbed_light_that_frees_the_carrier_eV": {"HSE06": 4.81, "DD-r²SCAN": 5.29, "HISS": 5.13, "r²SCAN": 4.3}, "doubts_on_the_cross_section": "An attractive centre often captures much faster through its hydrogen-like states.", "direct_multiphonon_cross_section_at_300_K_cm²": {"HSE06": 3.5e-21, "DD-r²SCAN": 7.9e-24, "HISS": 8.7e-22, "r²SCAN": 2.5e-19}, "its_range_among_the_hybrids_in_decades": 2.6, "in_HSE06": {"coupling_eV_per_u½Å": 0.015, "coupling_taken_at": "v_O(0)", "Sommerfeld_factor_at_300_K": 23.0, "coefficient_at_300_K_cm³_per_s": 2e-14, "cross_section_cm²": {"150 K": 6e-22, "450 K": 3.1e-20}, "its_activation_energy_near_300_K_eV": 0.11}}, "hole_capture": {"reaction": "v_O(0) + h⁺ → v_O(+1)", "centre": "neutral", "energy_released_eV": {"HSE06": 3.04, "DD-r²SCAN": 3.84, "HISS": 3.78, "r²SCAN": 2.24}, "Marcus's_barrier_eV": {"HSE06": 0.5, "DD-r²SCAN": 1.02, "HISS": 0.9, "r²SCAN": 0.17}, "emitted_light_eV": {"HSE06": 1.65, "DD-r²SCAN": 2.39, "HISS": 2.29, "r²SCAN": 0.94}, "its_width_at_0_K_eV": {"HSE06": 0.62, "DD-r²SCAN": 0.63, "HISS": 0.65, "r²SCAN": 0.6}, "absorbed_light_that_frees_the_carrier_eV": {"HSE06": 4.42, "DD-r²SCAN": 5.25, "HISS": 5.24, "r²SCAN": 3.52}, "doubts_on_the_cross_section": "The coupling along the line is very weak, as it is where symmetry forbids it, so other vibrations, or a band just past the edge, may carry the capture.", "direct_multiphonon_cross_section_at_300_K_cm²": {"HSE06": 5.9e-24, "DD-r²SCAN": "under 1e-24", "HISS": "under 1e-24", "r²SCAN": 7.7e-21}, "in_HSE06": {"coupling_eV_per_u½Å": 0.0001, "coupling_taken_at": "v_O(+1)", "Sommerfeld_factor_at_300_K": 1.0, "coefficient_at_300_K_cm³_per_s": 3.6e-17, "cross_section_cm²": {"150 K": 1.4e-24, "450 K": 3e-23}, "its_activation_energy_near_300_K_eV": 0.09}}, "agreement_between_methods": {"the_level_lies": {"in the gap's lower half": "HSE06, DD-r²SCAN and r²SCAN", "in the gap's upper half": "HISS"}, "the_lower_barrier_on_the_curves_is": {"the hole's": "HSE06, DD-r²SCAN and r²SCAN", "neither, within 0.05 eV or both too high": "HISS"}, "the_electron's_capture_is": {"inverted": "HSE06, DD-r²SCAN, HISS and r²SCAN"}, "the_hole's_capture_is": {"inverted": "HSE06, DD-r²SCAN, HISS and r²SCAN"}, "range_of_λ_among_the_hybrids_as_percent_of_its_mean": 7}, "atoms_in_HSE06": {"orbital_that_takes_the_carrier": "By Löwdin's projections at x = 0.5 and one k-point, which can make like atoms differ, it has 43% on Si1 (mostly p), 14% on Zr1 (mostly d), 13% on Zr2 (mostly d) and 6% on O1 (mostly p), and 1% on the half of the atoms that is furthest from the defect.", "bonds_and_near_distances_that_change_most_Å_from_+1_to_0": ["Zr1–Si1 3.779 → 3.414", "Si1–Zr2 3.131 → 2.905", "Zr1–Zr2 3.875 → 3.693", "Zr1–O5 2.036 → 2.115", "Zr3–O1 2.244 → 2.169", "Zr2–O7 2.196 → 2.267", "Zr2–O6 2.197 → 2.268", "Si1–O3 1.610 → 1.677", "Si1–O4 1.610 → 1.677"], "shortest_distances_between_a_vacancy's_neighbours_Å": ["Si–Zr 3.13 → 2.90 (2.99 in the perfect crystal)", "Zr–Si 3.78 → 3.41 (3.63 in the perfect crystal)", "Zr–Zr 3.88 → 3.69 (3.63 in the perfect crystal)"], "columns": "atom | place at x = 0, in Å from the defect's middle | move to x = 1, in Å | moments at x = 0 and 1, in μB | Bader charges likewise", "nearest_atoms": ["Zr1 | 0.00 -2.23 -0.41 | 0.00 0.12 0.01 | 0.11 0.00 | 2.76 2.71", "O1 | 0.00 2.34 -0.06 | 0.00 0.03 0.04 | 0.08 0.00 | -1.57 -1.54", "O2 | 0.00 -0.86 -2.22 | 0.00 0.00 -0.03 | 0.01 0.00 | -1.55 -1.54", "Zr2 | 0.00 1.29 -2.02 | 0.00 -0.04 0.10 | 0.09 0.00 | 2.78 2.73", "O3 | 1.22 1.22 2.15 | -0.02 -0.04 -0.03 | 0.05 0.00 | -1.53 -1.51", "O4 | -1.23 1.22 2.15 | 0.02 -0.04 -0.03 | 0.05 0.00 | -1.53 -1.51", "O5 | 0.00 -4.22 0.00 | 0.00 0.04 0.00 | 0.00 0.00 | -1.50 -1.52", "O6 | 1.21 1.23 -3.86 | 0.01 -0.01 0.01 | 0.00 0.00 | -1.52 -1.53", "O7 | -1.21 1.23 -3.86 | -0.01 -0.01 0.01 | 0.00 0.00 | -1.52 -1.53", "Zr3 | 0.00 4.56 -0.42 | 0.00 -0.06 0.01 | 0.01 0.00 | 2.81 2.81"]}, "curves_in_HSE06": {"columns": "x | Q in u½Å | the cell's energy in eV above its own minimum, of v_O(+1) | of v_O(0). Brackets mark a point that the curve leaves out, as one charge's electrons are changing their state there or before it, and a dash one that wasn't obtained.", "points": ["-1.67 | -4.26 | 2.572 | (5.976)", "-1.20 | -3.06 | 1.384 | 4.446", "-0.77 | -1.96 | 0.589 | 3.076", "-0.36 | -0.92 | 0.134 | 1.923", "0.00 | 0.00 | 0.000 | 1.082", "0.25 | 0.64 | 0.067 | 0.624", "0.50 | 1.28 | 0.270 | 0.284", "0.75 | 1.91 | 0.613 | 0.073", "1.00 | 2.55 | 1.100 | 0.000", "1.35 | 3.44 | 2.015 | 0.148", "1.70 | 4.34 | 3.199 | 0.608", "2.06 | 5.24 | (4.503) | 1.406", "2.43 | 6.19 | – | 2.606"]}, "host_crystal": {"primitive_cell_Å": ["3.3114 3.3114 2.9940", "-3.3114 -3.3114 2.9940", "3.3114 -3.3114 -2.9940"], "supercell_matrix": [[-3, -2, -2], [2, 0, -1], [0, -1, 2]], "nearest_image_Å": 13.8, "means_over_directions_in_r²SCAN": {"optical_permittivity": 3.89, "static_permittivity": 12.4, "mean_longitudinal_optical_phonon_meV": 97}, "masses_of_one_band_and_valley_in_HSE06": {"electron": {"density_of_states": 4.3, "harmonic_mean": 3.1}, "hole": {"density_of_states": 3.8, "harmonic_mean": 2.2}}}, "notes_on_the_results": {"notes_with_values_in_HSE06_unless_they_name_another_method": ["v_O(+1) is never the lowest charge (a negative U), by at least 0.34 eV: +2 and 0 are equal at 3.39 eV from the valence band's edge."]}, "run_times": ["HSE06 relaxation and search for lower electronic states in our DFT code, 3 runs (179 atoms): 23 to 26 s each on one H100.", "HSE06 in our DFT code: both charges' relaxations, the points of both curves, and the searches for lower electronic states (179 atoms): 191 s on one H100.", "HSE06 relaxation of the perfect supercell, and band edges in the primitive cell, in our DFT code (180 atoms): 14 s on one H100.", "HSE06 electron–phonon couplings with the band edges in our DFT code (179 atoms): 215 s on one H100.", "DD-r²SCAN in our DFT code: both charges' relaxations, the points of both curves, and the searches for lower electronic states (179 atoms): 255 s on one H100.", "DD-r²SCAN relaxation of the perfect supercell, and band edges in the primitive cell, in our DFT code (180 atoms): 16 s on one H100.", "HISS in our DFT code: both charges' relaxations, the points of both curves, and the searches for lower electronic states (179 atoms): 313 s on one H100.", "HISS relaxation of the perfect supercell, and band edges in the primitive cell, in our DFT code (180 atoms): 27 s on one H100.", "r²SCAN in our DFT code: both charges' relaxations, the points of both curves, and the searches for lower electronic states (179 atoms): 1,015 s on 32 vCPUs (AMD EPYC 9755).", "r²SCAN relaxation of the perfect supercell, and band edges in the primitive cell, in our DFT code (180 atoms): 18 s on 32 vCPUs (AMD EPYC)."]}